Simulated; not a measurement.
{"material": "amorphous SiO₂/largely crystalline HfO₂ with an oxide layer of 50% Ca and 50% Po", "family": "dipole layers between amorphous silica and largely crystalline hafnia", "design": {"dopant": "Ca", "codopant": "Po", "share": 50}, "added_cations_1e14_per_cm2": {"Ca": 3.63, "Po": 3.63}, "method": "Learned potentials made this structure. NEP89 quenched the two films, and PET-MAD relaxed them, and then, with every mass set to 25 u, melted the middle of the stack at 5000 K, held it at 3200 K for 4.5 ps, cooled it to 1400 K in 9 ps and then to 100 K, and relaxed it. r²SCAN at 500 eV (PAW, Γ point, dipole correction) then relaxed it for up to 12 steps, towards 0.12 eV/Å. Atoms tagged 0 stayed where the potentials put them, and those tagged 2 moved as one body. The undoped stacks' and crystalline oxides' values were calculated beforehand in the DFT code, with the same PAW files. A threshold shift is the vacuum step of a blank, which is the same stack with a layer of HfO₂, less this stack's.", "check_against_measurements": "This method missed its check: for six elements, differences between mean shifts were 0.32 V off, where 0.25 was allowed and predicting no change gives 0.44. That supports a large change's direction, and not its size. The other quantities are unchecked. No measured shift was compared for Ca. No measured shift was compared for Po.", "limits": "There is no silicon channel, gate metal or fixed charge, and the layer was put at the interface by hand. The potentials have no explicit long-range electrostatics. PET-MAD's energies favour large dipoles more than r²SCAN's do, so it probably exaggerates differences between layers. The slab's free faces can set its gap. The melt's height is fixed by an assumed volume for each oxide, which the added thickness mostly repeats.", "note": "This is one small glass. Its step scatters from glass to glass by 0.6 to 1.2 V, depending on the layer, so only the mean of many is a prediction. A state's shares are as the DFT code divides it among the atoms, and another division would give other shares.", "zero_of_the_shifts": "The blank only adds HfO₂ to HfO₂, which should shift nothing, yet its vacuum step lies 0.26 ± 0.05 V from that of the stack with no layer, for an unknown cause. So the zero of these shifts is unsure by about that much, and those from the blank were mostly more negative than the measured ones.", "threshold_shift_of_all_cells_V": {"mean": -0.968, "standard_error": 0.074, "cells": 127, "mean_from_the_stack_with_no_layer": -0.707}, "r2SCAN": {"vacuum_step_hafnia_less_silica_eV": -0.25, "slab_gap_eV": 2.737, "highest_filled_state_shares": {"O": 0.95, "Si": 0.0, "Hf": 0.04, "Po": 0.0, "Ca": 0.0}, "lowest_empty_state_shares": {"O": 0.5, "Si": 0.01, "Hf": 0.02, "Po": 0.45, "Ca": 0.02}, "threshold_shift_V": -1.026, "largest_force_left_eV_per_angstrom": 0.235, "dopants": {"Ca": {"effective_coordination_number": 4.48, "oxygen_bond_angstrom": 2.314, "share_of_its_oxygens_on_Si": 0.35, "share_of_its_oxygens_on_Hf": 0.53}, "Po": {"effective_coordination_number": 4.15, "oxygen_bond_angstrom": 2.148, "share_of_its_oxygens_on_Si": 0.43, "share_of_its_oxygens_on_Hf": 0.36}}, "Si_O_Si_bridges": 43, "oxygens_on_one_Si": 10, "O_O_bonds": 0}, "structure_from_the_learned_potentials": {"cell_angstrom": [10.5, 10.5, 29.0], "elements": "O O O O O O Si O Si Si Si O O O O O Si Si Si O O O O O O Si Si Si O O O Si O O O O Si O O O O Si O O O O Si Si O O Si Si O O Si O O O O O Si Si Si Si O O O Si O O O Si O O Hf O O Hf Hf Hf O O O Hf O O O O Hf O O O Hf O O Hf O O O O Hf O Hf O O Hf O O O O O O Hf Hf Hf O Hf Hf O O O Hf Hf O Hf O O O Hf O Hf O O O O O O O O Hf Hf O O Hf O Po Po O O Ca Po Ca O O O Ca O O Ca O O Po O O", "tags": "01000110010010111010110110011101111010000110111101110000110000011010101022221112112112212212212122211122122221112211111112221112121121212122221111111111111111111111", "positions_angstrom": [[2.609, 7.785, 8.235], [6.233, 2.078, 14.783], [5.663, 5.964, 8.452], [4.306, 8.141, 6.286], [8.296, 1.01, 6.123], [6.086, 6.463, 12.274], [7.916, 0.441, 11.003], [8.242, 5.737, 7.447], [5.286, 4.387, 8.385], [9.454, 4.089, 11.607], [10.488, 8.053, 6.4], [6.395, 3.799, 7.376], [1.919, 2.925, 12.525], [2.153, 3.563, 5.666], [5.46, 3.668, 9.817], [1.128, 9.648, 9.615], [1.768, 4.371, 11.733], [8.825, 5.439, 5.96], [1.27, 8.076, 9.112], [3.838, 4.085, 7.723], [4.936, 1.097, 10.294], [3.58, 6.269, 16.091], [0.274, 1.742, 5.956], [7.302, 1.95, 10.891], [3.669, 2.315, 19.803], [6.728, 1.001, 6.453], [0.624, 3.317, 6.201], [0.686, 8.655, 13.967], [7.9, 8.843, 14.605], [9.501, 0.402, 10.675], [6.477, 1.127, 8.081], [5.787, 0.188, 9.198], [0.272, 4.9, 12.079], [7.022, 10.012, 10.002], [5.308, 2.954, 12.294], [6.797, 8.0, 7.471], [0.698, 3.306, 9.328], [1.538, 8.068, 5.882], [9.853, 0.628, 8.151], [2.889, 5.972, 6.211], [6.051, 10.086, 6.029], [2.168, 7.167, 11.811], [1.094, 1.736, 9.619], [4.785, 4.361, 5.307], [10.011, 9.476, 13.18], [1.861, 4.11, 10.12], [5.751, 2.47, 10.839], [0.141, 0.431, 9.522], [9.567, 6.902, 5.662], [9.769, 3.56, 10.082], [8.453, 8.992, 13.096], [7.469, 6.516, 11.465], [9.976, 4.324, 5.631], [4.895, 9.647, 8.351], [7.15, 6.618, 8.264], [6.222, 2.207, 5.469], [1.95, 9.674, 14.082], [1.251, 7.148, 10.42], [7.487, 4.775, 5.197], [0.604, 3.731, 7.755], [3.409, 4.463, 6.189], [5.507, 8.925, 7.032], [6.265, 3.812, 5.756], [4.95, 2.525, 13.834], [1.155, 7.382, 13.083], [0.049, 7.833, 8.052], [9.348, 2.845, 12.697], [2.859, 7.511, 6.651], [7.576, 6.82, 9.834], [9.984, 9.557, 6.051], [7.682, 10.304, 12.473], [9.77, 0.587, 6.544], [8.91, 3.668, 21.788], [1.917, 8.919, 21.795], [7.161, 10.333, 22.274], [3.661, 1.273, 23.803], [0.14, 4.761, 20.068], [3.706, 0.796, 18.425], [1.88, 3.477, 19.597], [5.412, 2.42, 23.376], [2.106, 4.794, 18.069], [6.617, 5.548, 15.479], [3.666, 8.964, 23.754], [9.014, 9.219, 16.332], [3.66, 7.538, 19.952], [1.914, 6.198, 21.986], [7.163, 6.524, 23.798], [0.174, 7.591, 19.705], [7.162, 5.083, 22.272], [1.913, 3.67, 21.791], [7.146, 2.341, 19.957], [5.416, 3.666, 21.79], [3.662, 10.332, 22.277], [8.598, 4.79, 17.972], [8.912, 8.917, 21.792], [7.13, 6.178, 18.435], [0.164, 6.524, 23.8], [5.411, 0.946, 21.988], [7.163, 1.274, 23.798], [4.782, 8.273, 14.868], [0.227, 0.854, 18.184], [1.949, 10.088, 18.12], [8.912, 2.421, 23.374], [3.664, 3.715, 23.748], [2.205, 7.488, 17.929], [1.915, 7.668, 23.378], [1.913, 0.947, 21.987], [0.162, 1.275, 23.801], [3.664, 6.522, 23.799], [5.49, 4.781, 18.085], [8.983, 10.057, 18.279], [3.714, 4.845, 20.102], [0.163, 10.334, 22.276], [3.663, 5.083, 22.272], [8.986, 8.649, 19.718], [0.643, 3.367, 15.174], [5.419, 3.443, 19.648], [3.732, 6.131, 18.43], [7.143, 4.889, 20.112], [4.258, 3.787, 14.571], [7.237, 10.062, 20.183], [5.413, 7.67, 23.374], [1.913, 2.42, 23.376], [0.162, 8.965, 23.752], [5.422, 8.636, 19.734], [3.584, 10.098, 20.139], [4.073, 10.42, 16.311], [8.912, 0.944, 21.986], [1.897, 8.709, 19.657], [5.411, 8.918, 21.789], [7.161, 0.816, 18.55], [8.649, 7.597, 17.717], [5.413, 6.195, 21.984], [2.028, 2.101, 17.836], [7.16, 8.966, 23.748], [0.108, 8.164, 15.415], [7.163, 3.717, 23.75], [5.423, 10.118, 18.455], [0.16, 3.716, 23.747], [0.162, 5.084, 22.273], [8.913, 7.67, 23.377], [8.914, 6.196, 21.986], [0.221, 10.122, 20.094], [8.909, 3.493, 19.571], [8.18, 5.038, 11.645], [2.978, 8.438, 15.985], [5.111, 6.061, 14.318], [4.169, 1.104, 13.716], [5.427, 7.33, 18.114], [0.133, 6.099, 18.066], [0.422, 2.032, 13.794], [2.615, 3.737, 16.167], [2.744, 5.617, 12.062], [5.514, 2.088, 17.965], [10.251, 0.306, 16.245], [3.155, 10.349, 12.163], [8.726, 2.104, 17.982], [7.232, 10.498, 16.53], [7.01, 3.496, 16.47], [3.271, 8.285, 11.708], [7.233, 7.529, 19.937], [5.774, 10.387, 15.052], [0.169, 2.318, 19.628], [8.382, 7.708, 12.137]]}, "structure_after_r2SCAN": {"cell_angstrom": [10.5, 10.5, 29.0], "elements": "O O O O O O Si O Si Si Si O O O O O Si Si Si O O O O O O Si Si Si O O O Si O O O O Si O O O O Si O O O O Si Si O O Si Si O O Si O O O O O Si Si Si Si O O O Si O O O Si O O Hf O O Hf Hf Hf O O O Hf O O O O Hf O O O Hf O O Hf O O O O Hf O Hf O O Hf O O O O O O Hf Hf Hf O Hf Hf O O O Hf Hf O Hf O O O Hf O Hf O O O O O O O O Hf Hf O O Hf O Po Po O O Ca Po Ca O O O Ca O O Ca O O Po O O", "tags": "01000110010010111010110110011101111010000110111101110000110000011010101022221112112112212212212122211122122221112211111112221112121121212122221111111111111111111111", "positions_angstrom": [[2.609, 7.785, 8.235], [6.541, 2.306, 14.523], [5.663, 5.964, 8.452], [4.306, 8.141, 6.286], [8.296, 1.01, 6.123], [6.268, 6.777, 12.078], [7.995, 0.459, 10.955], [8.242, 5.737, 7.447], [5.286, 4.387, 8.385], [9.573, 4.123, 11.675], [10.488, 8.053, 6.4], [6.395, 3.799, 7.376], [2.179, 3.012, 12.519], [2.153, 3.563, 5.666], [5.494, 3.647, 9.77], [1.176, 9.676, 9.554], [1.918, 4.387, 11.701], [8.825, 5.439, 5.96], [1.273, 8.098, 9.097], [3.838, 4.085, 7.723], [4.996, 1.098, 10.314], [3.884, 6.769, 15.8], [0.274, 1.742, 5.956], [7.36, 1.955, 10.877], [4.154, 2.855, 19.432], [6.728, 1.001, 6.453], [0.624, 3.317, 6.201], [0.982, 8.797, 13.827], [8.218, 8.898, 14.518], [9.571, 0.42, 10.646], [6.477, 1.127, 8.081], [5.816, 0.176, 9.192], [0.422, 4.923, 12.083], [7.068, 10.019, 9.986], [5.418, 3.178, 12.185], [6.797, 8.0, 7.471], [0.742, 3.337, 9.335], [1.538, 8.068, 5.882], [9.853, 0.628, 8.151], [2.889, 5.972, 6.211], [6.051, 10.086, 6.029], [2.294, 7.207, 11.699], [1.146, 1.761, 9.579], [4.785, 4.361, 5.307], [10.256, 9.557, 13.063], [1.929, 4.141, 10.074], [5.825, 2.496, 10.811], [0.2, 0.461, 9.489], [9.567, 6.902, 5.662], [9.84, 3.59, 10.13], [8.71, 9.026, 12.996], [7.694, 6.609, 11.383], [9.976, 4.324, 5.631], [4.895, 9.647, 8.351], [7.15, 6.618, 8.264], [6.222, 2.207, 5.469], [2.231, 9.834, 13.851], [1.245, 7.188, 10.415], [7.487, 4.775, 5.197], [0.604, 3.731, 7.755], [3.409, 4.463, 6.189], [5.507, 8.925, 7.032], [6.265, 3.812, 5.756], [5.143, 2.706, 13.718], [1.4, 7.446, 13.064], [0.049, 7.833, 8.052], [9.438, 2.892, 12.752], [2.859, 7.511, 6.651], [7.712, 6.849, 9.762], [9.984, 9.557, 6.051], [7.831, 10.303, 12.429], [9.77, 0.587, 6.544], [9.397, 4.249, 21.418], [2.404, 9.5, 21.425], [7.647, 10.913, 21.903], [4.147, 1.854, 23.432], [0.595, 5.321, 19.682], [4.177, 1.328, 18.066], [2.363, 4.026, 19.265], [5.899, 3.0, 23.006], [2.537, 5.336, 17.738], [6.796, 6.037, 14.983], [4.152, 9.545, 23.383], [9.408, 9.64, 16.054], [4.122, 8.084, 19.581], [2.4, 6.778, 21.615], [7.65, 7.104, 23.427], [0.631, 8.164, 19.355], [7.649, 5.663, 21.902], [2.4, 4.25, 21.421], [7.628, 2.896, 19.562], [5.902, 4.247, 21.419], [4.148, 10.912, 21.907], [9.009, 5.302, 17.602], [9.399, 9.498, 21.421], [7.575, 6.694, 18.11], [0.65, 7.104, 23.43], [5.898, 1.526, 21.618], [7.649, 1.855, 23.428], [5.02, 8.63, 14.347], [0.675, 1.442, 17.911], [2.415, 10.596, 17.693], [9.398, 3.001, 23.003], [4.15, 4.295, 23.377], [2.637, 8.019, 17.611], [2.401, 8.249, 23.007], [2.399, 1.527, 21.617], [0.648, 1.855, 23.43], [4.151, 7.102, 23.428], [5.94, 5.315, 17.724], [9.533, 10.547, 17.889], [4.194, 5.388, 19.732], [0.649, 10.914, 21.906], [4.149, 5.663, 21.901], [9.428, 9.185, 19.386], [0.786, 3.587, 15.056], [5.891, 3.975, 19.3], [4.182, 6.651, 18.075], [7.609, 5.437, 19.755], [4.523, 3.922, 14.544], [7.78, 10.632, 19.799], [5.9, 8.25, 23.003], [2.399, 3.0, 23.005], [0.648, 9.546, 23.381], [5.875, 9.165, 19.379], [4.028, 10.654, 19.751], [4.559, 10.756, 16.055], [9.399, 1.524, 21.615], [2.353, 9.273, 19.304], [5.897, 9.498, 21.418], [7.661, 1.364, 18.181], [9.069, 8.095, 17.415], [5.9, 6.775, 21.613], [2.469, 2.629, 17.512], [7.647, 9.546, 23.378], [0.553, 8.475, 15.364], [7.649, 4.297, 23.379], [5.918, 10.679, 18.144], [0.646, 4.297, 23.376], [0.649, 5.665, 21.903], [9.4, 8.25, 23.006], [9.4, 6.777, 21.616], [0.718, 10.714, 19.714], [9.394, 4.053, 19.214], [8.31, 5.121, 11.676], [3.326, 8.92, 15.735], [5.226, 6.518, 13.945], [4.516, 1.21, 13.538], [5.872, 7.874, 17.728], [0.576, 6.663, 17.708], [0.564, 2.096, 13.869], [2.747, 4.264, 15.809], [2.886, 5.678, 11.935], [5.998, 2.615, 17.591], [10.631, 0.822, 15.714], [3.467, 10.423, 12.022], [9.325, 2.566, 17.695], [7.721, 10.93, 16.196], [7.063, 4.07, 16.028], [3.377, 8.335, 11.513], [7.672, 8.079, 19.594], [6.219, 10.696, 14.781], [0.672, 2.863, 19.347], [8.679, 7.761, 12.018]]}, "run_times": ["melt and quench of 2 cells with the learned potential PET-MAD, 64 runs (164 atoms): 1,978 to 8,835 s each on 4 vCPUs (AMD EPYC, Intel Xeon).", "r²SCAN relaxation, 127 runs (164 atoms): 495 to 2,556 s each on 16 vCPUs (AMD EPYC, Intel Xeon).", "HSE06 single point, 4 runs (164 atoms): 1,406 to 2,789 s each on 16 vCPUs (Intel Xeon)."]}